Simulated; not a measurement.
{"series": "O in place of As at the dislocations of GaAs", "what_changes": "the dislocation", "about": "These values are gathered from the members' own records, and the series may have further members that aren't given here. A pair of members is compared in the methods that have both. The methods disagree on it if two put it in opposite orders, each by more than any stated margin, and it's otherwise too close to tell if one is within that margin. Signs are counted likewise. A percentage is null where the mean size is within the margin. Agreement between methods doesn't show that they're right.", "quantities": [{"quantity": "the binding energy at the best place found, with the Fermi level at mid-gap unless a note says otherwise, in eV (positive for attraction)", "methods_and_checks": ["Plane-wave PAW DFT, on periodic arrays of dislocations 1 to 4 nm apart. r²SCAN relaxed the structures, and the other methods are single points. This kind of calculation missed its small check against measurements. In Si, r²SCAN binds neutral O 44% and neutral B 90% more strongly than measured, and neutral Au 53% more weakly, though measurements average over sites. A weaker check of sites, mostly against images of nitride alloys, passed with 9 of 10: in eight cases in GaN, AlN and diamond (four from one experiment) r²SCAN puts the solute on the observed side of the core, as its size alone would, and in GaN it picks the dislocation that gathers more Al, but not the one that gathers more Mg. Binding energies in other hosts, and the charge levels, are unchecked."], "members": [{"member": "30° Shockley partial (As core)", "note": "Its charge is −1 at the core and +1 in the perfect crystal. Its record lists doubts.", "r²SCAN": 1.92, "HSE06": 1.86, "dielectric-dependent r²SCAN hybrid": 1.97}, {"member": "30° Shockley partial (Ga core)", "note": "Its charge is +1 at the core and +1 in the perfect crystal. Its record lists doubts.", "r²SCAN": 0.95, "HSE06": 0.98, "dielectric-dependent r²SCAN hybrid": 1.0}, {"member": "90° Shockley partial (As core; double period)", "note": "Its charge is −1 at the core and +1 in the perfect crystal. Its record lists doubts.", "r²SCAN": 2.09, "HSE06": 2.02, "dielectric-dependent r²SCAN hybrid": 2.13}, {"member": "90° Shockley partial (Ga core; double period)", "note": "Its charge is +1 at the core and +1 in the perfect crystal. Its record lists doubts.", "r²SCAN": 1.19, "HSE06": 1.23, "dielectric-dependent r²SCAN hybrid": 1.24}, {"member": "Frank partial of vacancy type (As core)", "note": "Its charge is +1 at the core and +1 in the perfect crystal. Its Fermi level is 58% of the way up the gap. Its record lists doubts.", "r²SCAN": 1.8, "HSE06": 1.79, "dielectric-dependent r²SCAN hybrid": 1.86}, {"member": "Frank partial of vacancy type (Ga core)", "note": "Its charge is +1 at the core and +1 in the perfect crystal. Its record lists doubts.", "r²SCAN": 0.94, "HSE06": 0.95, "dielectric-dependent r²SCAN hybrid": 0.97}, {"member": "Lomer edge dislocation (As core)", "note": "Its charge is +1 at the core and +1 in the perfect crystal. Its Fermi level is 47% of the way up the gap. In r²SCAN the clean cell would itself take up charge at that Fermi level, so the neutral line isn't the true reference there. Its record lists other doubts.", "r²SCAN": 1.43, "HSE06": 1.42, "dielectric-dependent r²SCAN hybrid": 1.43}, {"member": "Lomer edge dislocation (Ga core)", "note": "Its charge is +1 at the core and +1 in the perfect crystal. Its Fermi level is 47% of the way up the gap. In r²SCAN the clean cell would itself take up charge at that Fermi level, so the neutral line isn't the true reference there. Its record lists other doubts.", "r²SCAN": 1.84, "HSE06": 1.88, "dielectric-dependent r²SCAN hybrid": 1.9}, {"member": "perfect screw dislocation (glide set)", "note": "Its charge is −1 at the core and +1 in the perfect crystal.", "r²SCAN": 1.93, "HSE06": 1.88, "dielectric-dependent r²SCAN hybrid": 1.99}, {"member": "perfect 60° dislocation (As core)", "note": "Its charge is +1 at the core and +1 in the perfect crystal. Its record lists doubts.", "r²SCAN": 1.83, "HSE06": 1.86, "dielectric-dependent r²SCAN hybrid": 1.9}, {"member": "perfect 60° dislocation (Ga core)", "note": "Its charge is −1 at the core and +1 in the perfect crystal. Its record lists doubts.", "r²SCAN": 1.58, "HSE06": 1.51, "dielectric-dependent r²SCAN hybrid": 1.62}], "agreement": {"margin": 0.03, "all methods": {"on_each_member's_sign": {"agree": 11, "disagree": 0}, "on_each_pair's_order": {"agree": 47, "disagree": 0, "too_close_to_tell": 8}}, "HSE06 against r²SCAN": {"on_each_member's_sign": {"agree": 11, "disagree": 0}, "on_each_pair's_order": {"agree": 47, "disagree": 0, "too_close_to_tell": 8}, "mean_difference": -0.0109, "mean_absolute_difference_as_percent_of_the_mean_size": 2.4, "mean_absolute_difference_in_changes_between_members_as_percent_of_their_mean_size": 11.1}, "dielectric-dependent r²SCAN hybrid against r²SCAN": {"on_each_member's_sign": {"agree": 11, "disagree": 0}, "on_each_pair's_order": {"agree": 51, "disagree": 0, "too_close_to_tell": 4}, "mean_difference": 0.0464, "mean_absolute_difference_as_percent_of_the_mean_size": 2.9, "mean_absolute_difference_in_changes_between_members_as_percent_of_their_mean_size": 4.4}}}]}